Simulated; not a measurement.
{"formula": "Ag2PdP2O7", "space_group": "C2/c", "property": "dielectric response", "method": {"name": "r²SCAN perturbation theory, at 0 K", "program": "dft", "known_error": "In our tests against measurements, in r²SCAN, electronic permittivities under 5, in transition metals' compounds, were typically 10% off (4 crystals), and static ones under 20 were 4% off (85, mostly measured at room temperature)."}, "notes": ["The indices and the reflectance, at normal incidence, hold well below the gap and above the vibrations, and the polarisability is by Clausius and Mossotti's relation. A single permittivity is a mean over directions, and the single index and the reflectance follow from the mean electronic permittivity. The principal indices are listed lowest first, and the birefringence is their spread.", "Tensors have x along a and y in the plane of a and b, and a Born tensor is that of the atom at its site's listed position, with a row for each direction of the field. An element's sites are numbered in the structure's order.", "The listed frequencies are harmonic, at Γ and transverse, with each degenerate set given once. Stability away from Γ wasn't calculated.", "The remaining notes are on the crystal's structure and ground state.", "r²SCAN puts Cu's and Ag's filled d levels too high, so such a compound's gap is typically 0.8 to 1.5 eV too narrow, and can close."], "caution": "Some of these results are doubtful; see the notes after them.", "values": {"static_permittivity": 8.53, "electronic_permittivity": 3.78, "ionic_permittivity": 4.75, "refractive_index": 1.94, "principal_refractive_indices": [1.912, 1.932, 1.986], "birefringence": 0.074, "reflectance_below_the_gap": 0.103, "electronic_polarisability_Å3_per_formula_unit": 19.1, "static_permittivity_tensor": [[7.4, 0, -0.17], [0, 11.9, 0], [-0.17, 0, 6.25]], "electronic_permittivity_tensor": [[3.86, 0, 0.13], [0, 3.73, 0], [0.13, 0, 3.74]], "born_charges_e": [{"site": "Ag", "mean": 1.39, "tensor": [[1.53, -0.05, 0.1], [-0.04, 1.14, -0.01], [0.1, -0.05, 1.5]]}, {"site": "Pd", "mean": 1.6, "tensor": [[1.69, 0.63, 0.17], [0.62, 1.63, -1.03], [0.17, -1.05, 1.49]]}, {"site": "P", "mean": 3.73, "tensor": [[3.62, 0.32, -0.53], [0.16, 3.41, 0.13], [-0.52, 0.2, 4.16]]}, {"site": "O1", "mean": -1.72, "tensor": [[-2.35, 0, -0.72], [0, -1.25, 0], [-0.74, 0, -1.55]]}, {"site": "O2", "mean": -1.65, "tensor": [[-1.81, -0.84, 0.61], [-0.88, -1.41, 0.5], [0.47, 0.59, -1.71]]}, {"site": "O3", "mean": -1.66, "tensor": [[-1.29, 0.1, 0.12], [0.02, -1.45, -0.98], [0.31, -0.99, -2.22]]}, {"site": "O4", "mean": -1.76, "tensor": [[-1.72, 0.79, -0.03], [0.69, -1.88, 0.42], [-0.08, 0.49, -1.69]]}], "infrared_active_frequencies_cm-1": [38, 59, 64, 91, 95, 109, 124, 133, 137, 155, 164, 180, 213, 227, 254, 302, 310, 324, 334, 381, 421, 445, 468, 511, 580, 594, 610, 622, 743, 898, 974, 999, 999, 1015, 1128, 1145], "permittivity_that_each_adds": [2.14, 0.18, 0.0, 0.17, 0.37, 0.04, 0.11, 0.02, 0.02, 0.25, 0.0, 0.02, 0.0, 0.11, 0.11, 0.03, 0.0, 0.1, 0.13, 0.07, 0.0, 0.0, 0.04, 0.03, 0.07, 0.14, 0.0, 0.02, 0.02, 0.04, 0.03, 0.25, 0.09, 0.0, 0.07, 0.07], "other_optical_frequencies_cm-1": [19, 46, 55, 57, 82, 92, 102, 110, 111, 159, 190, 240, 262, 276, 284, 301, 371, 394, 418, 464, 519, 546, 558, 576, 623, 748, 904, 973, 1017, 1018, 1100, 1145, 1163], "highest_polar_longitudinal_frequency_cm-1": 1183}, "structure": {"cell": {"a": 16.272, "b": 5.554, "c": 8.56, "beta": 120.67}, "sites": [["Ag", "8f", 0.2435, 0.2056, 0.291], ["Pd", "4a", 0, 0, 0], ["P", "8f", 0.1023, 0.3429, 0.849], ["O", "4e", 0, 0.5245, 0.25], ["O", "8f", 0.1061, 0.1908, 0.003], ["O", "8f", 0.1068, 0.1918, 0.7028], ["O", "8f", 0.1792, 0.4692, 0.424]], "relaxed_in": "r²SCAN", "starting_structure": "a measured one from the Crystallography Open Database"}, "ground_state": {"method": "r²SCAN", "program": "dft", "energy_above_hull_meV_per_atom": 0, "magnetic_order": "none"}, "notes_on_the_results": {"notes": ["Of the 4.75 that the ions add to the mean permittivity, 2.14 comes from the vibration at 38 cm⁻¹ (kinetic energy 67% Ag, 15% O and 11% Pd). The polar vibrations' mean frequency, weighted by what each adds and taken over inverse squares, is 55 cm⁻¹.", "The lowest optical vibration's kinetic energy is 98% Ag, and the highest one's 59% O and 41% P.", "The lowest frequency is too near zero to tell whether the crystal would distort, since for such a vibration a real one under 20 cm⁻¹ can't be told from an imaginary one.", "The structure's symmetry forbids piezoelectricity."]}, "run_times": {"this_property": ["r²SCAN DFPT Γ-point phonons, permittivity and Born charges with their ground state (24 atoms, 50 k-points, further k-points of its own for the field's response): 2.0 min on 16 vCPUs (AMD EPYC).", "r²SCAN DFPT Γ-point phonons with their ground state (24 atoms, 200 k-points): 3.6 min on 16 vCPUs (AMD EPYC).", "Together these used 90 vCPU-minutes."]}}